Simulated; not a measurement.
{"formula": "CsHgIrF6", "space_group": "P312", "property": "Bader charges", "method": {"name": "r²SCAN, with Bader's analysis of the density", "program": "our DFT code", "known_error": "In our tests on over 100 crystals, our DFT code's and VASP's mean charges of an element differed by 0.01 e in the median, and by about 0.3 e at most, in perchlorates, where our DFT code's match a calculation with all the electrons."}, "notes": ["A Bader charge is not an oxidation state: in a salt it's usually smaller, and in an alloy it also counts how the atoms share the space.", "Our own script averages the atoms' charges, and gives any maximum of the density on a bond between two like atoms of a non-metal or metalloid to those atoms.", "The values leave out spin–orbit coupling.", "The remaining notes are on the crystal's structure and ground state.", "In our tests on compounds of Rh, Ir, Pd, Pt or Au with oxygen or a halogen, the gap in r²SCAN was typically 30 to 50% narrower than HSE06's, which may itself be too wide.", "With spin–orbit coupling a gap in r²SCAN is usually too narrow, so it needn't be nearer the real one than the gap without."], "values": {"mean_charges_e": {"Cs": 0.96, "Hg": 1.21, "Ir": 1.8, "F": -0.66}, "mean_basin_volumes_Å3": {"Cs": 37.5, "Hg": 21.5, "Ir": 14.1, "F": 15.8}}, "structure": {"cell": {"a": 5.979, "c": 6.121}, "sites": [["Cs", "1a", 0, 0, 0], ["Hg", "1d", "1/3", "2/3", 0.5], ["Ir", "1f", "2/3", "1/3", 0.5], ["F", "6l", 0.3884, 0.0452, 0.6718]], "relaxed_in": "r²SCAN", "starting_structure": "a calculated one from the Alexandria database"}, "ground_state": {"method": "r²SCAN", "program": "our DFT code", "energy_above_hull_meV_per_atom": 55, "magnetic_order": "none"}, "notes_on_the_results": {"notes": ["The basins leave out 11% of the cell, where the density is under 0.001 electrons per bohr³."]}, "run_times": {"this_property": ["Our DFT code, r²SCAN single point with Bader charges (9 atoms, 294 k-points): 19 s on 4 vCPUs (Intel Xeon)."]}}